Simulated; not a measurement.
{"formula": "GeTe0.933Se0.067", "space_group": "R3m", "property": "random alloy", "of": {"alloy": "GeTe1-xSex", "x": 0.067}, "method": {"name": "r²SCAN+rVV10 on a special quasirandom cell of 90 atoms, at 0 K and without the entropy of mixing; the gap is HSE06's without spin–orbit coupling, self-consistent on one k-point, plus what a dense mesh adds in the end members, and with degenerate band edges averaged", "program": "Our DFT code, and icet 4.0 for the arrangement"}, "notes": ["A point with no name holds a band edge of an end member, and in the alloy may lie on a valley's slope.", "In our tests two codes' mixing energies differed by up to 1.3 meV per atom, which here would be 0.04 eV in the interaction parameter.", "The cell holds only 3 Se atoms, so it is a rough stand-in for a random alloy, above all for the bowing.", "The distances are means over each shared site's 3 nearest atoms.", "The formation energy is relative to diamond Ge, trigonal Te and trigonal Se.", "Our list of phases has no other structure of this formula, so none was compared.", "Coordinates of k are in the reciprocal axes of the conventional cell."], "structure": {"cell": {"a": 4.156, "c": 10.802}, "sites": [["Ge", "3a", 0, 0, 0], [{"Te": 0.933, "Se": 0.067}, "3a", 0, 0, 0.467]], "relaxed_in": "r²SCAN+rVV10", "starting_structure": "one between the relaxed GeTe and GeSe, both begun in the structure of GeTe, which is a calculated one from the Materials Project"}, "values": {"band_gap_eV": 0.74, "band_gap_with_spin_orbit_eV": 0.66, "gap_type": "indirect", "valence_top_at": "near k = (0.17, 0, 0.76)", "conduction_bottom_at": "zone-boundary point k = (0.5, 0, 0.5)", "least_direct_gap_eV": 0.95, "gaps_to_the_conduction_edge_at_other_points_eV": {"near k = (0.37, 0, 0.44)": 0.98, "zone-boundary point k = (0, 0, 1.5)": 1.11}, "bowing_at_this_x_eV": -0.29, "end_members_gaps_in_this_structure_eV": {"GeTe": 0.72, "GeSe": 0.67}, "mixing_energy_meV_per_atom": 2.7, "interaction_parameter_eV_per_shared_site": 0.087, "formation_energy_eV_per_atom": -0.052, "density_g_per_cm3": 6.07, "volume_Å3_per_atom": 26.93, "volume_above_vegards_law_percent": 0.2, "mean_nearest_neighbour_distances_Å": {"Ge–Te": 2.81, "Ge–Se": 2.62}}, "ground_state": {"method": "r²SCAN+rVV10", "program": "our DFT code", "energy_above_hull_meV_per_atom": 29}, "repeats": [{"of": "a random alloy's supercell", "report": ["VASP and our DFT code each calculated the alloy's cell and its end members' again in r²SCAN+rVV10, with the atoms held. The cell had fewer k-points than for its values, whose error the two codes share.", "VASP's mixing energy is 0.0 meV per atom higher, and its forces on the cell differ by up to 0.03 eV/Å.", "On those k-points the cell's gap is 0.53 eV in VASP, and 0.54 in our DFT code. HSE06 wasn't repeated."], "run_times": {"this_calculation": ["Our DFT code, r²SCAN+rVV10 single point with band energies (90 atoms, 1 k-point, bands at 2 k-points): 44 s on 16 vCPUs (AMD EPYC).", "Our DFT code, r²SCAN+rVV10 single point with band energies, 2 runs (2 atoms, bands at 2 k-points): 7 s (9×9×9 k-mesh) and 8 s (1,024 k-points) on 4 vCPUs (AMD EPYC)."]}}], "notes_on_the_results": {"notes": ["The gap with spin–orbit coupling is HSE06's, less the 0.08 eV that the coupling takes from r²SCAN+rVV10's gap in this cell.", "The bowing is of the gap from near k = (0.17, 0, 0.76) to zone-boundary point k = (0.5, 0, 0.5), which is 0.72 eV in GeTe and 0.75 in GeSe.", "Among measured and predicted phases the hull is of GeTe (R-3m) and GeSe (R-3m), and lies 26 meV per atom below the end members in this structure, from which the mixing energy is taken.", "The structure is the supercell's average, in GeTe's symmetry, and the atoms lie up to 0.14 Å from its sites. A learned potential took the relaxation's first steps, and DFT finished it.", "The GeSe on the hull lies 29 meV per atom below a measured form, which is in space group Pnma (COD 1528768)."], "on_the_method": {"known_error": "In our tests on 27 semiconductors to which it gave under 1 eV, HSE06 missed the measured gap by 0.2 eV on average."}}, "run_times": {"this_property": ["Our DFT code, r²SCAN+rVV10 single point, 5 runs (2 atoms): from 4 s (196 k-points, spin-polarised) to 10 s (360 k-points) on 4 vCPUs, summing to 35 s.", "Our DFT code, r²SCAN+rVV10 relaxation, 4 runs (2 atoms): from 7 s (7×7×7 k-mesh, 8 steps) to 13 s (432 k-points, 8 steps) on 4 vCPUs, summing to 39 s.", "Our DFT code, r²SCAN+rVV10 relaxation (90 atoms, 2×2×2 k-mesh, 4 steps): 2.8 min on 16 vCPUs (AMD EPYC).", "Our DFT code, r²SCAN+rVV10 single point with band energies, 8 runs (2 atoms): from 5 s (45 k-points, bands at 6 k-points) to 11 s (448 k-points, bands at 288 k-points) on 4 vCPUs, summing to 62 s.", "Our DFT code, r²SCAN+rVV10 single point with band energies (90 atoms, 1 k-point, bands at 13 k-points): 2.6 min on 16 vCPUs (AMD EPYC).", "Our DFT code, r²SCAN+rVV10+SOC single point with band energies, 3 runs (2 atoms): from 8 s (6×6×6 k-mesh, bands at 10 k-points) to 10 s (45 k-points, bands at 6 k-points) on 4 vCPUs, summing to 27 s.", "Our DFT code, r²SCAN+rVV10+SOC single point with band energies (90 atoms, 1 k-point, bands at 2 k-points): 3.8 min on 16 vCPUs (AMD EPYC).", "The learned potential PET-MAD, first guess at the structure, which DFT may not use (2 atoms): 12 s on 4 vCPUs (AMD EPYC).", "The learned potential PET-MAD, relaxations of the shaken end members, with the choice of their supercell (90 atoms): 61 s on 4 vCPUs (Intel Xeon).", "Our DFT code, HSE06 single point with band energies, 4 runs (2 atoms, bands at 6 k-points): from 10 s (45 k-points) to 14 s (7×7×7 k-mesh) on 16 vCPUs (AMD EPYC), summing to 47 s.", "icet and the learned potential PET-MAD, search for a special quasirandom structure, and its relaxation to start DFT from (90 atoms): 31 s on 4 vCPUs (Intel Xeon).", "Our DFT code, HSE06 single point with unfolded bands (90 atoms, 1 k-point, bands at 5 k-points): 48 min on 32 vCPUs (AMD EPYC).", "Together these used 29 vCPU-hours.", "Of these, the runs added for a random alloy's supercell (methods run: r²SCAN+rVV10, a learned potential, HSE06, r²SCAN+rVV10+SOC) used 29 vCPU-hours.", "A calculation may also rest on runs that weren't added for it.", "Its runs, timed or not, include those on its pure end members."]}}